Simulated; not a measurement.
{"material": "amorphous SiO₂/largely crystalline HfO₂ with an oxide layer of 50% Hg and 50% Mo", "family": "dipole layers between amorphous silica and largely crystalline hafnia", "design": {"dopant": "Mo", "codopant": "Hg", "share": 50}, "added_cations_1e14_per_cm2": {"Hg": 3.63, "Mo": 3.63}, "method": "Learned potentials made this structure. NEP89 quenched the two films, and PET-MAD relaxed them, and then, with every mass set to 25 u, melted the middle of the stack at 5000 K, held it at 3200 K for 4.5 ps, cooled it to 1400 K in 9 ps and then to 100 K, and relaxed it. r²SCAN at 500 eV (PAW, Γ point, dipole correction) then relaxed it for up to 12 steps, towards 0.12 eV/Å. Atoms tagged 0 stayed where the potentials put them, and those tagged 2 moved as one body. The undoped stacks' and crystalline oxides' values were calculated beforehand in the DFT code, with the same PAW files. A threshold shift is the vacuum step of a blank, which is the same stack with a layer of HfO₂, less this stack's.", "check_against_measurements": "This method missed its check: for six elements, differences between mean shifts were 0.32 V off, where 0.25 was allowed and predicting no change gives 0.44. That supports a large change's direction, and not its size. The other quantities are unchecked. No measured shift was compared for Hg. No measured shift was compared for Mo.", "limits": "There is no silicon channel, gate metal or fixed charge, and the layer was put at the interface by hand. The potentials have no explicit long-range electrostatics. PET-MAD's energies favour large dipoles more than r²SCAN's do, so it probably exaggerates differences between layers. The slab's free faces can set its gap. The melt's height is fixed by an assumed volume for each oxide, which the added thickness mostly repeats.", "note": "This is one small glass. Its step scatters from glass to glass by 0.6 to 1.2 V, depending on the layer, so only the mean of many is a prediction. A state's shares are as the DFT code divides it among the atoms, and another division would give other shares.", "zero_of_the_shifts": "The blank only adds HfO₂ to HfO₂, which should shift nothing, yet its vacuum step lies 0.26 ± 0.05 V from that of the stack with no layer, for an unknown cause. So the zero of these shifts is unsure by about that much, and those from the blank were mostly more negative than the measured ones.", "threshold_shift_of_all_cells_V": {"mean": -0.669, "standard_error": 0.073, "cells": 98, "mean_from_the_stack_with_no_layer": -0.416}, "left_out_of_the_mean_because": "the gap was under 0.2 eV", "r2SCAN": {"vacuum_step_hafnia_less_silica_eV": -0.105, "slab_gap_eV": 0.057, "highest_filled_state_shares": {"Si": 0.0, "O": 0.94, "Hf": 0.06, "Hg": 0.0, "Mo": 0.0}, "lowest_empty_state_shares": {"Si": 0.01, "O": 0.42, "Hf": 0.01, "Hg": 0.53, "Mo": 0.04}, "threshold_shift_V": -1.055, "largest_force_left_eV_per_angstrom": 0.333, "dopants": {"Hg": {"effective_coordination_number": 2.49, "oxygen_bond_angstrom": 2.124, "share_of_its_oxygens_on_Si": 0.33, "share_of_its_oxygens_on_Hf": 0.56}, "Mo": {"effective_coordination_number": 3.98, "oxygen_bond_angstrom": 1.799, "share_of_its_oxygens_on_Si": 0.11, "share_of_its_oxygens_on_Hf": 0.56}}, "Si_O_Si_bridges": 45, "oxygens_on_one_Si": 6, "O_O_bonds": 0}, "structure_from_the_learned_potentials": {"cell_angstrom": [10.5, 10.5, 30.0], "elements": "Si Si O O Si O Si O Si Si O O O O O O Si O O Si O O Si O O O O O Si O O O O Si O O Si Si O O Si O Si Si O O Si Si O O O O O O Si O O O O O O O Si O O Si O Si Si O O Si O O O O O O Hf O Hf O O O Hf O O O O O O O Hf O O Hf O O O Hf O Hf Hf Hf Hf O Hf O Hf Hf O Hf O O O O O Hf O O Hf Hf O O Hf Hf O O O O O O O O O Hf Hf O O O Hf O Hf Hf Hg Hg O Mo O Mo O O O O O O Hg Mo O O O O O O Hg Mo O O", "tags": "010100001110000111011110010011111110011000011100010101100011100111101110222111122111211111221222111121221221211221212112212121111211122211211112111111111111111111111111", "positions_angstrom": [[4.026, 0.804, 5.981], [8.883, 4.364, 10.186], [7.85, 9.579, 5.134], [6.466, 7.582, 9.64], [6.425, 9.243, 5.892], [7.815, 1.216, 8.348], [9.622, 6.257, 5.81], [5.628, 2.714, 8.628], [2.89, 9.405, 10.606], [2.51, 2.701, 10.587], [1.491, 5.707, 11.69], [0.784, 2.546, 5.29], [5.471, 4.987, 5.341], [0.204, 5.222, 5.109], [9.85, 6.064, 7.428], [2.0, 9.826, 9.308], [6.899, 2.044, 9.427], [2.392, 10.064, 12.018], [6.724, 6.075, 7.402], [6.704, 6.127, 9.01], [10.203, 4.219, 9.275], [3.457, 3.864, 9.991], [0.563, 4.45, 12.112], [9.876, 7.841, 5.463], [8.093, 5.905, 5.3], [4.389, 9.96, 10.349], [2.8, 4.302, 5.229], [1.184, 4.244, 7.302], [9.745, 8.125, 12.182], [6.32, 1.173, 10.648], [1.365, 6.316, 9.141], [2.099, 1.878, 9.263], [7.883, 3.119, 10.115], [4.663, 4.008, 8.929], [5.539, 5.183, 9.57], [3.598, 0.368, 7.514], [8.024, 10.09, 8.258], [1.538, 6.927, 10.639], [8.388, 7.545, 11.529], [4.524, 2.376, 5.824], [1.084, 0.961, 5.593], [5.212, 10.276, 5.508], [9.383, 9.387, 5.704], [9.0, 10.222, 14.157], [9.501, 4.585, 11.668], [3.349, 1.938, 11.708], [1.238, 4.073, 5.69], [2.177, 0.593, 8.303], [4.113, 4.438, 7.481], [6.522, 9.265, 11.673], [6.049, 7.687, 5.494], [2.899, 7.782, 10.69], [2.629, 0.649, 5.112], [8.25, 9.469, 9.713], [7.397, 8.436, 10.637], [6.734, 9.429, 7.494], [9.28, 9.691, 7.31], [1.032, 0.646, 7.18], [8.109, 5.641, 9.616], [1.191, 3.166, 11.394], [0.372, 7.983, 11.033], [10.432, 10.447, 5.011], [4.257, 4.004, 5.924], [10.225, 0.578, 14.83], [0.507, 4.43, 13.755], [3.245, 0.728, 12.806], [8.696, 8.96, 15.218], [0.467, 5.274, 8.322], [5.529, 10.479, 11.388], [10.155, 7.196, 13.441], [4.841, 0.319, 12.813], [6.55, 6.152, 5.807], [5.491, 9.729, 24.177], [7.956, 8.31, 22.834], [2.941, 9.853, 24.29], [8.238, 3.546, 16.536], [1.306, 7.049, 15.368], [0.128, 1.232, 22.25], [1.444, 2.781, 18.674], [10.464, 9.88, 24.333], [9.792, 1.306, 23.98], [10.002, 4.689, 18.687], [0.158, 4.454, 22.16], [2.545, 1.06, 18.426], [9.559, 4.644, 23.847], [6.446, 8.643, 19.246], [10.445, 8.41, 19.521], [7.195, 6.647, 16.243], [3.802, 9.199, 19.341], [4.511, 6.226, 21.691], [3.052, 6.51, 24.218], [7.98, 4.458, 22.663], [6.194, 2.814, 20.443], [0.556, 2.969, 24.127], [8.425, 6.336, 24.308], [6.712, 9.914, 22.607], [1.21, 10.262, 20.676], [4.297, 6.194, 19.003], [5.537, 3.873, 22.155], [0.427, 6.514, 19.048], [5.52, 1.254, 22.371], [4.983, 7.626, 20.216], [4.196, 8.192, 23.728], [1.885, 2.965, 22.601], [5.345, 10.168, 18.315], [2.708, 8.219, 22.314], [1.597, 9.916, 22.684], [2.776, 1.137, 14.257], [4.247, 1.006, 23.981], [9.792, 0.635, 20.412], [1.751, 6.208, 20.544], [9.618, 7.985, 23.885], [0.365, 6.396, 24.189], [5.224, 8.721, 21.959], [2.786, 4.757, 22.373], [3.601, 6.055, 16.374], [5.773, 1.696, 24.989], [3.412, 4.879, 20.371], [8.728, 7.024, 18.283], [8.643, 2.916, 24.689], [6.922, 6.284, 22.79], [9.18, 4.129, 20.529], [8.031, 0.826, 23.259], [5.942, 4.79, 17.238], [4.315, 4.893, 23.882], [8.044, 5.146, 17.621], [8.279, 9.896, 20.792], [7.435, 4.282, 19.45], [10.308, 2.51, 19.807], [3.472, 2.97, 24.052], [0.256, 8.156, 22.358], [4.878, 8.304, 16.862], [6.999, 9.831, 17.0], [5.544, 6.722, 24.165], [2.726, 1.101, 22.459], [1.679, 6.42, 22.62], [2.693, 1.172, 16.283], [1.202, 2.441, 16.688], [6.004, 4.249, 24.669], [7.738, 0.7, 13.879], [1.764, 9.55, 18.834], [4.698, 3.698, 19.287], [8.382, 7.92, 20.018], [6.833, 2.763, 23.749], [9.541, 9.639, 16.988], [9.433, 2.221, 15.738], [10.404, 0.247, 18.465], [6.502, 8.27, 16.056], [8.118, 2.342, 21.008], [9.897, 5.743, 14.543], [2.36, 4.6, 18.462], [1.825, 7.614, 18.005], [4.698, 0.723, 16.598], [8.356, 5.258, 14.113], [3.766, 3.237, 16.597], [9.82, 5.724, 16.275], [6.126, 0.922, 15.12], [4.208, 4.702, 17.472], [2.169, 9.675, 16.661], [6.873, 6.809, 20.875], [9.402, 6.24, 20.702], [5.915, 1.129, 19.433], [3.391, 8.466, 14.668], [9.536, 9.615, 12.729], [5.876, 3.676, 14.027], [2.693, 7.789, 16.055], [6.136, 8.533, 14.424], [2.28, 3.124, 20.583]]}, "structure_after_r2SCAN": {"cell_angstrom": [10.5, 10.5, 30.0], "elements": "Si Si O O Si O Si O Si Si O O O O O O Si O O Si O O Si O O O O O Si O O O O Si O O Si Si O O Si O Si Si O O Si Si O O O O O O Si O O O O O O O Si O O Si O Si Si O O Si O O O O O O Hf O Hf O O O Hf O O O O O O O Hf O O Hf O O O Hf O Hf Hf Hf Hf O Hf O Hf Hf O Hf O O O O O Hf O O Hf Hf O O Hf Hf O O O O O O O O O Hf Hf O O O Hf O Hf Hf Hg Hg O Mo O Mo O O O O O O Hg Mo O O O O O O Hg Mo O O", "tags": "010100001110000111011110010011111110011000011100010101100011100111101110222111122111211111221222111121221221211221212112212121111211122211211112111111111111111111111111", "positions_angstrom": [[4.026, 0.804, 5.981], [8.881, 4.371, 10.173], [7.85, 9.579, 5.134], [6.454, 7.585, 9.64], [6.425, 9.243, 5.892], [7.815, 1.216, 8.348], [9.622, 6.257, 5.81], [5.628, 2.714, 8.628], [2.905, 9.384, 10.594], [2.516, 2.683, 10.606], [1.55, 5.65, 11.739], [0.784, 2.546, 5.29], [5.471, 4.987, 5.341], [0.204, 5.222, 5.109], [9.85, 6.064, 7.428], [2.006, 9.816, 9.31], [6.904, 2.05, 9.418], [2.434, 10.03, 12.021], [6.724, 6.075, 7.402], [6.694, 6.132, 9.005], [10.195, 4.212, 9.262], [3.48, 3.832, 10.015], [0.57, 4.415, 12.096], [9.876, 7.841, 5.463], [8.093, 5.905, 5.3], [4.406, 9.941, 10.342], [2.8, 4.302, 5.229], [1.184, 4.244, 7.302], [9.692, 7.991, 12.282], [6.326, 1.169, 10.633], [1.343, 6.3, 9.189], [2.127, 1.859, 9.281], [7.889, 3.116, 10.125], [4.663, 4.005, 8.928], [5.531, 5.186, 9.569], [3.598, 0.368, 7.514], [8.024, 10.09, 8.258], [1.548, 6.884, 10.696], [8.356, 7.509, 11.531], [4.524, 2.376, 5.824], [1.084, 0.961, 5.593], [5.212, 10.276, 5.508], [9.383, 9.387, 5.704], [9.152, 10.104, 14.313], [9.514, 4.624, 11.654], [3.308, 1.949, 11.786], [1.238, 4.073, 5.69], [2.177, 0.593, 8.303], [4.113, 4.438, 7.481], [6.549, 9.267, 11.682], [6.049, 7.687, 5.494], [2.894, 7.763, 10.698], [2.629, 0.649, 5.112], [8.254, 9.459, 9.712], [7.4, 8.426, 10.63], [6.734, 9.429, 7.494], [9.28, 9.691, 7.31], [1.032, 0.646, 7.18], [8.098, 5.641, 9.61], [1.157, 3.133, 11.354], [0.365, 7.876, 11.182], [10.432, 10.447, 5.011], [4.257, 4.004, 5.924], [10.443, 0.405, 14.885], [0.497, 4.307, 13.745], [3.28, 0.686, 12.818], [8.782, 8.876, 15.37], [0.467, 5.274, 8.322], [5.551, 10.466, 11.367], [9.93, 6.977, 13.54], [4.885, 0.33, 12.798], [6.55, 6.152, 5.807], [5.64, 9.411, 24.307], [8.106, 7.992, 22.965], [3.09, 9.534, 24.42], [8.342, 3.181, 16.785], [1.32, 6.734, 15.382], [0.27, 0.942, 22.376], [1.833, 2.311, 18.916], [10.613, 9.562, 24.463], [9.942, 0.988, 24.11], [10.024, 4.485, 18.75], [0.307, 4.122, 22.268], [2.867, 0.615, 18.502], [9.709, 4.325, 23.978], [6.563, 8.404, 19.397], [10.636, 8.081, 19.618], [7.367, 6.401, 16.294], [3.906, 8.804, 19.488], [4.692, 5.916, 21.846], [3.201, 6.192, 24.348], [8.13, 4.14, 22.794], [6.35, 2.504, 20.527], [0.705, 2.651, 24.257], [8.575, 6.017, 24.438], [6.861, 9.596, 22.737], [1.366, 9.977, 20.787], [4.502, 5.848, 19.123], [5.649, 3.56, 22.195], [0.611, 6.192, 19.22], [5.67, 0.935, 22.502], [5.148, 7.318, 20.365], [4.345, 7.874, 23.859], [2.035, 2.647, 22.731], [5.399, 9.85, 18.474], [2.858, 7.901, 22.444], [1.746, 9.597, 22.814], [2.865, 0.964, 14.318], [4.397, 0.688, 24.111], [9.912, 0.453, 20.56], [1.956, 5.83, 20.641], [9.767, 7.667, 24.015], [0.515, 6.077, 24.319], [5.377, 8.408, 22.089], [2.935, 4.439, 22.504], [3.63, 5.704, 16.47], [5.922, 1.378, 25.119], [3.681, 4.543, 20.556], [8.775, 6.807, 18.436], [8.792, 2.597, 24.819], [7.071, 5.966, 22.921], [9.372, 3.841, 20.635], [8.18, 0.507, 23.39], [6.073, 4.501, 17.28], [4.464, 4.575, 24.013], [8.154, 4.991, 17.842], [8.489, 9.605, 20.922], [7.571, 4.036, 19.606], [10.62, 2.303, 19.934], [3.621, 2.652, 24.182], [0.402, 7.828, 22.486], [5.021, 7.945, 16.98], [7.055, 9.576, 17.133], [5.693, 6.404, 24.295], [2.875, 0.783, 22.59], [1.828, 6.101, 22.75], [2.783, 0.756, 16.313], [1.426, 2.109, 16.891], [6.153, 3.93, 24.799], [7.879, 0.628, 14.071], [1.886, 9.196, 18.99], [4.885, 3.35, 19.366], [8.543, 7.657, 20.212], [6.982, 2.445, 23.88], [9.623, 9.488, 17.152], [9.835, 2.037, 16.021], [10.584, -0.002, 18.615], [6.607, 8.014, 16.167], [8.342, 1.999, 21.008], [9.796, 5.477, 14.585], [2.568, 4.209, 18.588], [1.974, 7.25, 18.08], [4.777, 0.34, 16.612], [8.285, 4.794, 14.205], [3.944, 2.939, 16.681], [9.832, 5.399, 16.306], [6.243, 0.522, 15.233], [4.266, 4.411, 17.59], [2.183, 9.328, 16.716], [7.046, 6.517, 21.0], [9.601, 5.949, 20.821], [6.036, 0.814, 19.528], [3.486, 8.104, 14.8], [9.555, 9.475, 12.861], [6.63, 3.335, 15.382], [2.688, 7.437, 16.135], [6.229, 8.351, 14.541], [2.616, 2.75, 20.739]]}, "run_times": ["melt and quench of 2 cells with the learned potential PET-MAD, 64 runs (168 atoms): 3,523 to 6,731 s each on 4 vCPUs (AMD EPYC, Intel Xeon).", "r²SCAN relaxation, 121 runs (168 atoms): 166 to 1,417 s each on 16 vCPUs (AMD EPYC, Intel Xeon).", "HSE06 single point, 3 runs (168 atoms): 482 to 1,076 s each on 16 vCPUs (AMD EPYC, Intel Xeon)."]}